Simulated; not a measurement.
{"formula": "WMoS4", "space_group": "Cmm2", "property": "self-trapping of a carrier as a small polaron", "of": {"carrier": "hole"}, "method": {"name": "r²SCAN+rVV10 supercell at one k-point, searched from several distortions in PBEsol, with the carrier's self-interaction avoided by taking its energy from an orbital of the distorted, neutral cell and its forces from a run with a twentieth of it", "program": "VASP 6.6.1, with our DFT code for the permittivities", "known_error": "In 34 cases in oxides and halides, of which only three were free holes, it agreed with measurement on whether a carrier traps itself."}, "notes": ["A starting distortion around a single atom was calculated for Mo, W and S.", "The values leave out spin–orbit coupling."], "caution": "The crystal's structure or ground state is in some doubt; see the notes after the results.", "values": {"trapping_energy_eV": 0.0}, "structure": {"cell": {"a": 3.179, "b": 12.644, "c": 5.488}, "sites": [["W", "2a", 0, 0, 0], ["Mo", "2b", 0, 0.5, 0.4978], ["S", "4e", 0, 0.1233, 0.3318], ["S", "4e", 0, 0.3769, 0.833]], "relaxed_in": "r²SCAN+rVV10", "starting_structure": "a calculated one from the Open Quantum Materials Database"}, "ground_state": {"method": "r²SCAN+rVV10", "program": "our DFT code", "energy_above_hull_meV_per_atom": 3, "magnetic_order": "none"}, "notes_on_the_results": {"notes": ["The supercell has 48 atoms, and its images lie 9.6 Å apart. In that cell, at one mean-value k-point, away from Γ, VASP relaxed eight starting distortions with PBEsol, in which none bound the hole, and then the likeliest of them with r²SCAN+rVV10. In r²SCAN+rVV10, at that k-point, the undistorted cell's highest filled orbital is 40% on Mo, 34% on W and 26% on S, counting only what lies within spheres about the atoms.", "No self-trapped hole was found. From the likeliest starting structure it spread too far to count as localised in both functionals, even when the forces that it exerts on the atoms were artificially increased. So the trapping energy is given as 0. A large polaron, wider than the cell, isn't ruled out.", "The remaining notes are on the crystal's structure and ground state.", "At its size, the gap in r²SCAN+rVV10 is typically 20 to 40% too narrow, by our tests, and can be under half the real one."]}, "run_times": {"this_property": ["Our DFT code, r²SCAN single point, 2 runs (6 atoms): 5 s (120 k-points) and 9 s (360 k-points) on 4 vCPUs (AMD EPYC).", "Our DFT code, r²SCAN single point with band energies, 3 runs (6 atoms, 120 k-points): from 6 s (bands at 35 k-points) to 8 s (bands at 29 k-points) on 4 vCPUs (AMD EPYC), summing to 22 s.", "Our DFT code, r²SCAN DFPT Γ-point phonons, permittivity and Born charges with their ground state (6 atoms, 160 k-points, further k-points of its own for the field's response): 25 s on 16 vCPUs (AMD EPYC)."]}}